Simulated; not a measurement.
{"formula": "FeRuTe4", "space_group": "P2/m", "property": "Seebeck coefficient against doping and temperature", "of": {"carriers": "holes"}, "method": {"name": "Boltzmann equation at a constant relaxation time, on r²SCAN's bands with spin–orbit coupling", "program": "The DFT code and BoltzTraP2 26.3.1", "known_error": "In our tests on 18 doped crystals with gaps under 1 eV in r²SCAN, it missed 76 measured coefficients by 24 μV/K in the median, and nine in ten by under 100."}, "notes": ["BoltzTraP2 interpolated the bands from 441 k-points that symmetry leaves distinct, and misses further points near the edges by about 1 meV.", "The undoped values hang on the gap, and the coefficient above all on the assumption that electrons and holes have the same relaxation time. At 300 K they hold only for a perfect crystal, since a real one's defects can outnumber so few carriers.", "Each mass is that of one parabolic band with as many holes and the same conductivity or Seebeck coefficient. Those are of the holes alone, and count the undoped crystal's own among them.", "The values without an axis are for grains of all orientations side by side. In so low a symmetry the axes are the conductivity's principal ones, which are found anew at each doping and temperature.", "While one sign of carrier conducts, the coefficient depends on how the relaxation time changes with energy, and not on its length. The second set of values has scattering in proportion to the density of states, which in doped crystals missed measurements by more, nearly always falling short, and sometimes had the wrong sign.", "Doping only moves the Fermi level in the static crystal's bands, which is crude at 10²¹ per cm³. Phonon drag and polarons are left out, and whether the crystal can be so doped or so heated isn't calculated."], "caution": "Some of these results are doubtful; see the notes after them.", "structure": {"cell": {"a": 5.299, "b": 3.96, "c": 6.347, "beta": 90.15}, "sites": [["Fe", "1a", 0, 0, 0], ["Ru", "1h", 0.5, 0.5, 0.5], ["Te", "2m", 0.2161, 0, 0.3603], ["Te", "2n", 0.2732, 0.5, 0.8695]], "relaxed_in": "r²SCAN", "starting_structure": "a calculated one from the Open Quantum Materials Database"}, "values": {"net_doping_per_cm3": [1e+18, 1e+19, 1e+20, 1e+21], "seebeck_coefficient_microvolt_per_K": {"300 K": [442, 249, 93, 34], "600 K": [226, 326, 169, 72], "900 K": [52, 125, 219, 109]}, "seebeck_coefficient_with_scattering_by_density_of_states_microvolt_per_K": {"300 K": [380, 190, 40, -19], "600 K": [334, 268, 93, -19], "900 K": [215, 218, 140, 1]}, "seebeck_coefficient_by_axis_microvolt_per_K": {"best conducting": {"300 K": [440, 247, 90, 30], "600 K": [287, 328, 166, 75], "900 K": [119, 178, 223, 119]}, "second": {"300 K": [439, 247, 88, 47], "600 K": [185, 313, 152, 90], "900 K": [-15, 68, 193, 125]}, "third": {"300 K": [450, 258, 107, 21], "600 K": [192, 342, 198, 41], "900 K": [53, 125, 244, 71]}}, "conductivity_over_relaxation_time_1e18_per_ohm_m_s": {"300 K": [0.062, 0.61, 5.0, 22], "600 K": [0.16, 0.49, 4.1, 20], "900 K": [0.95, 1.0, 3.2, 19]}, "conductivity_over_relaxation_time_by_axis_1e18_per_ohm_m_s": {"best conducting": {"300 K": [0.078, 0.76, 6.2, 24], "600 K": [0.18, 0.6, 4.9, 24], "900 K": [1.0, 1.2, 3.9, 22]}, "second": {"300 K": [0.071, 0.69, 5.6, 24], "600 K": [0.18, 0.54, 4.3, 22], "900 K": [1.0, 1.1, 3.1, 20]}, "third": {"300 K": [0.037, 0.37, 3.3, 16], "600 K": [0.12, 0.34, 3.0, 15], "900 K": [0.8, 0.88, 2.7, 14]}}, "undoped_seebeck_coefficient_microvolt_per_K": {"300 K": 382, "600 K": 147, "900 K": 43}, "undoped_seebeck_coefficient_with_scattering_by_density_of_states_microvolt_per_K": {"300 K": 610, "600 K": 325, "900 K": 214}, "undoped_seebeck_coefficient_by_axis_microvolt_per_K": {"best conducting": {"300 K": 294, "600 K": 86, "900 K": 111}, "second": {"300 K": 507, "600 K": 228, "900 K": -26}, "third": {"300 K": 321, "600 K": 120, "900 K": 44}}, "undoped_conductivity_over_relaxation_time_1e18_per_ohm_m_s": {"300 K": 0.0011, "600 K": 0.14, "900 K": 0.94}, "undoped_conductivity_over_relaxation_time_by_axis_1e18_per_ohm_m_s": {"best conducting": {"300 K": 0.0013, "600 K": 0.16, "900 K": 1.0}, "second": {"300 K": 0.0012, "600 K": 0.16, "900 K": 1.0}, "third": {"300 K": 0.00072, "600 K": 0.11, "900 K": 0.8}}, "undoped_carriers_of_each_sign_per_cm3": {"300 K": 1.3e+16, "600 K": 2.1e+18, "900 K": 1.8e+19}, "fermi_level_below_the_valence_band_top_eV": {"300 K": [-0.07, 0.0, 0.1, 0.31], "600 K": [-0.15, -0.08, 0.06, 0.28], "900 K": [-0.14, -0.12, 0.0, 0.25]}, "conductivity_mass_in_electron_masses": {"300 K": [0.45, 0.46, 0.56, 1.3], "600 K": [0.6, 0.6, 0.69, 1.4], "900 K": [0.83, 0.84, 0.91, 1.5]}, "seebeck_mass_in_electron_masses": {"300 K": [0.67, 0.67, 0.71, 1.1], "600 K": [0.74, 0.75, 0.79, 1.2], "900 K": [0.89, 0.89, 0.94, 1.3]}, "highest_power_factor_over_relaxation_time_1e10_W_per_m_K2_s": {"300 K": 4.9, "600 K": 12, "900 K": 22}, "doping_at_that_power_factor_per_cm3": {"300 K": 4e+19, "600 K": 1e+20, "900 K": 1e+21}, "seebeck_coefficient_at_that_power_factor_microvolt_per_K": {"300 K": 147, "600 K": 149, "900 K": 109}, "gap_of_these_bands_eV": 0.39}, "ground_state": {"method": "r²SCAN", "program": "dft", "energy_above_hull_meV_per_atom": 20, "magnetic_order": "none"}, "notes_on_the_results": {"notes": ["The undoped crystal's own electrons and holes change the coefficient by 10 μV/K or more up to 10¹⁹ per cm³ at 600 K and up to 10²⁰ at 900 K, and the second set's often at heavier doping and lower temperature too. Those values hang on the gap, and on giving electrons and holes the same relaxation time. r²SCAN usually makes a gap too narrow.", "The bands have a gap of 0.39 eV, against a gap of 0.43 eV without spin–orbit coupling.", "Within 0.3 eV of their top, the valence bands have maxima at a point near k = (0.35, 0, −0.03) (2 valleys). Here k is in the reciprocal axes of the conventional cell. Valleys with a barrier of under 15 meV between them count as one.", "The highest power factor is sought among the dopings of 10¹⁷ to 10²¹ per cm³ that give the coefficient the carriers' own sign, and leave the Fermi level within 0.5 eV of the gap. At 900 K it is still rising at one of those limits.", "The remaining notes are on the crystal's structure and ground state.", "In r²SCAN, a gap as narrow as this crystal's is often half the real one, or less."]}, "run_times": {"this_property": ["r²SCAN+SOC single point with band energies, 3 runs (6 atoms, 144 k-points): from 16 s (bands at 91 k-points) to 43 s (bands at 306 k-points) on 16 vCPUs (Intel Xeon), summing to 78 s.", "BoltzTraP2, band interpolation and Boltzmann transport (6 atoms, 9 bands, 441 irreducible k-points): 6 s on 4 vCPUs (Intel Xeon).", "BoltzTraP2, band interpolation and search for valleys (6 atoms, 9 bands, 441 irreducible k-points): 4 s on 4 vCPUs (Intel Xeon).", "Together these used 21 vCPU-minutes."]}}